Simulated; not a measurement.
{"formula": "Rb2MoCl6", "space_group": "R-3m", "property": "magnetic ground state among collinear orders", "method": {"name": "r²SCAN+U+rVV10 (U = 2.7 eV on Mo)", "program": "dft", "known_error": "On oxides and halides with a U in our tests, it told rightly whether a magnet has a net moment or is an antiferromagnet in 158 of 184, missed measured ordered moments by 0.3 μB on average, and gave an order to 10 of 11 that really have none. Its competing phases and elements may have used any of our builds. Put on one zero, their energies agreed within 0.13 meV per atom in nine of ten, but about one magnetic run in fifty ended in another state."}, "notes": ["The moments are spins alone, and a site's is that within a sphere whose radius is about 0.4 of its atom's shortest bond. That holds only a third to three quarters of a 4d or 5d ion's spin.", "With a U, an order of the d orbitals can distort a crystal far more than it really does."], "caution": "Some of these results are doubtful; see the notes after them.", "values": {"magnetic_order": "antiferromagnetic", "kind_of_order_is_decided_in_this_method": false, "net_moment_μB_per_formula_unit": 0.0, "site_moments_μB": {"Mo": [1.44, -1.44]}, "list_of_orders": [{"order": "the ground state's order (spins opposed in 2/3 of the Mo–Mo pairs at 7.00 Å and 1/3 at 7.02 Å)", "energy_meV_per_magnetic_atom": -0.5}, {"order": "spins opposed in 2/3 of the Mo–Mo pairs at 7.00 Å and 2/3 at 7.02 Å", "energy_meV_per_magnetic_atom": -0.3}, {"order": "parallel spins", "energy_meV_per_magnetic_atom": 0}, {"order": "spins opposed in none of the Mo–Mo pairs at 7.00 Å and all at 7.02 Å", "energy_meV_per_magnetic_atom": 1.0}]}, "structure": {"cell": {"a": 7.001, "c": 17.233}, "sites": [["Rb", "6c", 0, 0, 0.2499], ["Mo", "3a", 0, 0, 0], ["Cl", "18h", 0.161, 0.839, 0.0807]], "relaxed_in": "r²SCAN+U+rVV10 (U = 2.7 eV on Mo)", "starting_structure": "a calculated one, made by putting other elements into a structure from the Materials Project or the Crystallography Open Database and relaxing it with the learned potential PET-OMat"}, "ground_state": {"method": "r²SCAN+U+rVV10", "program": "dft", "energy_above_hull_meV_per_atom": 0}, "notes_on_the_results": {"notes": ["By their coarse meshes of k-points, the list's energies can be several meV off.", "The crystal's structure is within 0.1 Å of space group Fm-3m.", "The crystal's relaxation began in space group Fm-3m with 9 atoms in the primitive cell, and didn't keep that symmetry.", "The magnetic order is undecided, since the lowest states are too close to rank with confidence. One of them has a net moment of 2.0 μB per formula unit, and the values are for another. Spins are opposed in 2/3 of the Mo–Mo pairs at 7.00 Å and in 1/3 at 7.02 Å. The spins form alternating (101) layers, 5.7 Å apart. In the usual cubic axes of the undistorted crystal, they are (111) layers. With its spins parallel, the net moment is 2.00 μB per formula unit, which counts the spin outside the spheres too. The spins lie 7.0 Å or more apart and hardly couple, so they would be paramagnetic at all but the lowest temperatures.", "This is the lowest state found from five collinear starts. The list's distances and energies, per Mo, are from rougher runs with fewer k-points, on the structure relaxed from parallel spins. With the full k-points, and relaxed only where that promised a gain, this state lies 0.5 meV per Mo below parallel spins. Relaxing this order promised next to no gain, so its structure is the one to which the parallel start relaxed. The gap depends on the order: in r²SCAN+U+rVV10 and on the same k-points, another state, with a net moment of 2.0 μB per formula unit, has a gap that is 0.24 eV narrower. The list leaves out the state without moments, which lies at +1769.", "The electrons with a U may settle in several states, and this is the lowest that a search found in this cell. The orbitals with a U have less symmetry than the starting structure, and the atoms were free to follow. A run that starts from free atoms' orbitals, with high parallel spins, ends instead in a metal. That lies 34 meV per atom above the lowest state that a search of the orbitals finds, with both on a starting guess that a learned potential had relaxed and DFT hadn't.", "The gap in r²SCAN+U+rVV10 may be too narrow, but a U on Mo or W can also open a gap in a crystal that is really a metal."]}}